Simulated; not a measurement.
{"formula": "Sr6AgAu5", "space_group": "Cmmm", "property": "Bader charges", "method": {"name": "r²SCAN, with Bader's analysis of the density", "program": "our DFT code", "known_error": "In our tests on over 100 crystals, our DFT code's and VASP's mean charges of an element differed by 0.01 e in the median, and by about 0.3 e at most, in perchlorates, where our DFT code's match a calculation with all the electrons."}, "notes": ["A Bader charge is not an oxidation state: in a salt it's usually smaller, and in an alloy it also counts how the atoms share the space.", "Our own script averages the atoms' charges, and gives any maximum of the density on a bond between two like atoms of a non-metal or metalloid to those atoms.", "Electrons between the atoms, as in an electride, count as an atom's unless the density has a maximum there.", "The values leave out spin–orbit coupling."], "values": {"mean_charges_e": {"Sr": 1.34, "Ag": -1.05, "Au": -1.4}, "mean_basin_volumes_Å3": {"Sr": 19.8, "Ag": 33.6, "Au": 36.4}}, "structure": {"cell": {"a": 5.407, "b": 16.248, "c": 7.612}, "sites": [["Sr", "4k", 0, 0, 0.2552], ["Sr", "8n", 0, 0.3312, 0.2515], ["Ag", "2b", 0.5, 0, 0], ["Au", "2c", 0.5, 0, 0.5], ["Au", "4i", 0, 0.1616, 0], ["Au", "4j", 0, 0.1668, 0.5]], "relaxed_in": "r²SCAN", "starting_structure": "a calculated one from the Alexandria database"}, "ground_state": {"method": "r²SCAN", "program": "our DFT code", "energy_above_hull_meV_per_atom": 59, "magnetic_order": "none"}, "run_times": {"this_property": ["Our DFT code, r²SCAN single point with Bader charges (12 atoms, 270 k-points): 24 s on 16 vCPUs (Intel Xeon)."]}}